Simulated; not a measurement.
{"series": "Cl in place of Cu at the grain boundaries of CuAl2 (θ phase)", "what_changes": "the boundary", "about": "These values are gathered from the members' own records, and the series may have further members that aren't given here. A pair of members is compared in the methods that have both. The methods disagree on it if two put it in opposite orders, each by more than any stated margin, and it's otherwise too close to tell if one is within that margin. Signs are counted likewise. A percentage is null where the mean size is within the margin. Agreement between methods doesn't show that they're right.", "quantities": [{"quantity": "segregation energy, in eV: the guest's lowest form at the boundary less its lowest in the bulk, so negative where it's bound", "methods_and_checks": ["r²SCAN relaxations, from a learned potential's search, with the other methods as single points on those structures, scaled to their own lattices. They're at 0 K, with one guest in a small periodic cell. A guest is kept to its named sort of site, in the bulk too, though it may prefer another. In our tests on 6 cases in conducting compounds, twice the area moved the lowest segregation energy by 0.03 eV on average (3% of the mean size, and at most 0.05 eV), and the change in the work of separation by 0.02 eV on average (2% of the mean size, and at most 0.03 eV). Harder searches on other potentials found a form over 0.05 eV lower, in the bulk or at the boundary, in 1 of 20 random cases, and on the faces in 1 of 20. The wider cells were of NiAl, RuAl and TiN, the searches were in those, ZrN and TaN, and neither had a silicide or an antisite. Too few measurements could be compared to pass or fail our segregation energies in conducting compounds. Against the only one, a loosely measured free energy in NiAl, r²SCAN bound the guest too strongly, by 438% of the measured size."], "members": [{"member": "(101)[010] symmetric tilt boundary", "note": "A form that counts at the boundary moves three or more of the host's atoms by over 0.6 Å in this narrow cell, so its energy may depend on the coverage. ", "r²SCAN": -1.21, "PBEsol": -1.01, "RPBE": -1.05}, {"member": "(112)[1-10] symmetric tilt boundary", "r²SCAN": -1.48, "PBEsol": -1.55, "RPBE": -1.33}, {"member": "Σ5 (310)[001] symmetric tilt boundary", "r²SCAN": -0.62, "PBEsol": -0.82, "RPBE": -0.65}, {"member": "(211) twin boundary", "note": "A form that counts at the boundary moves three or more of the host's atoms by over 0.6 Å in this narrow cell, so its energy may depend on the coverage. ", "r²SCAN": -0.63, "PBEsol": -0.74, "RPBE": -0.67}, {"member": "metastable form of the Σ5 (310)[001] symmetric tilt boundary", "note": "Some forms at the boundary were set aside, since their host stayed below the clean cell's energy without the guest. So that cell isn't its own lowest form. A form that counts at the boundary moves three or more of the host's atoms by over 0.6 Å in this narrow cell, so its energy may depend on the coverage. ", "r²SCAN": -1.83, "PBEsol": -1.74, "RPBE": -1.66}], "agreement": {"margin": 0.05, "all methods": {"on_each_member's_sign": {"agree": 5, "disagree": 0}, "on_each_pair's_order": {"agree": 9, "disagree": 0, "too_close_to_tell": 1}}, "PBEsol against r²SCAN": {"on_each_member's_sign": {"agree": 5, "disagree": 0}, "on_each_pair's_order": {"agree": 9, "disagree": 0, "too_close_to_tell": 1}, "mean_difference": -0.018, "mean_absolute_difference_as_percent_of_the_mean_size": 11.6, "mean_absolute_difference_in_changes_between_members_as_percent_of_their_mean_size": 30.6}, "RPBE against r²SCAN": {"on_each_member's_sign": {"agree": 5, "disagree": 0}, "on_each_pair's_order": {"agree": 9, "disagree": 0, "too_close_to_tell": 1}, "mean_difference": 0.082, "mean_absolute_difference_as_percent_of_the_mean_size": 9.5, "mean_absolute_difference_in_changes_between_members_as_percent_of_their_mean_size": 18.7}}}, {"quantity": "change in the ideal work of separation, in eV for each guest, when the boundary is parted into two free faces, with the guest in its lowest form on or just under either face", "methods_and_checks": ["r²SCAN relaxations, from a learned potential's search, with the other methods as single points on those structures, scaled to their own lattices. They're at 0 K, with one guest in a small periodic cell. A guest is kept to its named sort of site, in the bulk too, though it may prefer another. In our tests on 6 cases in conducting compounds, twice the area moved the lowest segregation energy by 0.03 eV on average (3% of the mean size, and at most 0.05 eV), and the change in the work of separation by 0.02 eV on average (2% of the mean size, and at most 0.03 eV). Harder searches on other potentials found a form over 0.05 eV lower, in the bulk or at the boundary, in 1 of 20 random cases, and on the faces in 1 of 20. The wider cells were of NiAl, RuAl and TiN, the searches were in those, ZrN and TaN, and neither had a silicide or an antisite. Too few measurements could be compared to pass or fail our changes to cohesion in conducting compounds. r²SCAN had the right sign for 0 of 2 guests that mechanical tests find to strengthen NiAl's boundaries, or for 2 of 2 with the guest left where the cut finds it. No other compound was checked."], "members": [{"member": "(101)[010] symmetric tilt boundary", "note": "A form that counts at the boundary moves three or more of the host's atoms by over 0.6 Å in this narrow cell, so its energy may depend on the coverage. ", "r²SCAN": -2.85, "PBEsol": -2.81, "RPBE": -2.73}, {"member": "(112)[1-10] symmetric tilt boundary", "note": "So its faces are metastable, and the value of a guest that disturbs them is unsure by up to about 0.7 eV.", "r²SCAN": -3.17, "PBEsol": -3.0, "RPBE": -3.04}, {"member": "Σ5 (310)[001] symmetric tilt boundary", "r²SCAN": -3.4, "PBEsol": -3.04, "RPBE": -3.12}, {"member": "(211) twin boundary", "note": "A form that counts at the boundary moves three or more of the host's atoms by over 0.6 Å in this narrow cell, so its energy may depend on the coverage. ", "r²SCAN": -3.71, "PBEsol": -3.48, "RPBE": -3.31}, {"member": "metastable form of the Σ5 (310)[001] symmetric tilt boundary", "note": "Some forms at the boundary were set aside, since their host stayed below the clean cell's energy without the guest. So that cell isn't its own lowest form. A form that counts at the boundary moves three or more of the host's atoms by over 0.6 Å in this narrow cell, so its energy may depend on the coverage. ", "r²SCAN": -2.19, "PBEsol": -2.09, "RPBE": -2.03}], "agreement": {"margin": 0.05, "all methods": {"on_each_member's_sign": {"agree": 5, "disagree": 0}, "on_each_pair's_order": {"agree": 9, "disagree": 0, "too_close_to_tell": 1}}, "PBEsol against r²SCAN": {"on_each_member's_sign": {"agree": 5, "disagree": 0}, "on_each_pair's_order": {"agree": 9, "disagree": 0, "too_close_to_tell": 1}, "mean_difference": 0.18, "mean_absolute_difference_as_percent_of_the_mean_size": 5.9, "mean_absolute_difference_in_changes_between_members_as_percent_of_their_mean_size": 21.4}, "RPBE against r²SCAN": {"on_each_member's_sign": {"agree": 5, "disagree": 0}, "on_each_pair's_order": {"agree": 10, "disagree": 0}, "mean_difference": 0.218, "mean_absolute_difference_as_percent_of_the_mean_size": 7.1, "mean_absolute_difference_in_changes_between_members_as_percent_of_their_mean_size": 19.8}}}]}